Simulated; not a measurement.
{"formula": "Ag2BeGeS4", "space_group": "I-4", "property": "surface energy and band edges", "of": {"face": "(0 0 1)", "terminations": ["half a plane of AgBe, with 2 S at 1.17 Å beneath it as cut", "half a plane of AgBe, with 2 S at 1.17 Å beneath it as cut"]}, "method": {"name": "r²SCAN on a slab, with HSE06 for the band edges that are marked so", "program": "dft", "known_error": "In our tests on ten faces, ionisation energies were on average 0.4 eV off in HSE06 and 0.8 in r²SCAN, and up to 1.1 and 1.7 too low (MgO), and seven faces' affinities 0.3 and 0.4 eV off on average, and up to 0.9 and 1.2; the surface energy is untested."}, "notes": ["The band edges are the crystal's own, and leave out the face's states in the gap, which either side may hold.", "The cut leaves half of one plane on each side, and a face that ends in a whole plane can have very different values.", "The cut breaks 6.2 Ag–S (2.55 Å) and 6.2 Be–S (2.12 Å) bonds per nm², for the two new faces together.", "The slab's two sides end in the same planes, but their atoms may lie differently, so its energy and stress are their means, and any pair of numbers has one for each.", "The slab is bare and stoichiometric. A learned potential (PET-OMat) chose its cut and starting positions, from which r²SCAN relaxed it, with its middle held. A reconstruction may have been missed.", "The remaining notes are on the crystal's structure and ground state.", "r²SCAN puts Cu's and Ag's filled d levels too high, so such a compound's gap is typically 0.6 to 1.1 eV too narrow, and can close."], "caution": "Some of these results are doubtful; see the notes after them.", "values": {"mean_surface_energy_J_per_m2": 0.63, "ionisation_energy_eV": [6.42, 6.34], "electron_affinity_eV": [4.46, 4.37], "ionisation_energy_hse06_eV": [6.9, 6.81], "electron_affinity_hse06_eV": [4.24, 4.15], "filled_surface_states_above_valence_top_eV": 0.42, "mean_tensile_surface_stress_averaged_over_directions_N_per_m": -0.5, "outer_atoms_move_out_from_slab_middle_A": [{"Ag": -1.03, "Be": -2.02}, {"Ag": -0.97, "Be": -2.01}]}, "structure": {"cell": {"a": 5.67, "c": 9.837}, "sites": [["Ag", "2a", 0, 0, 0], ["Ag", "2c", 0, 0.5, 0.25], ["Be", "2b", 0, 0, 0.5], ["Ge", "2d", 0, 0.5, 0.75], ["S", "8g", 0.194, 0.2426, 0.6193]], "relaxed_in": "r²SCAN", "starting_structure": "a calculated one, made by putting other elements into a structure from the Materials Project or the Crystallography Open Database and relaxing it with the learned potential PET-OMat", "slab": {"atoms": 80, "thickness_A": 24.6, "surface_cell": {"a": 5.67, "b": 11.34, "gamma": 90.0}}}, "ground_state": {"method": "r²SCAN", "program": "dft", "energy_above_hull_meV_per_atom": 0, "magnetic_order": "none"}, "notes_on_the_results": {"notes": ["Relaxing forms new Be–S bonds of 2.09 Å in place of severed ones.", "It moves Be atoms by up to 2.2 Å, so the values are of a face that has rearranged, and may no longer end as it was cut."]}, "run_times": {"this_property": ["The learned potential PET-OMat, first guess at the structure, which DFT may not use (8 atoms): 11 s on 4 vCPUs (Intel Xeon).", "The learned potential PET-OMat, screening and relaxations of candidate slabs, 4 runs (at most 128 atoms): from 72 s (1 face) to 6.8 min (14 faces) on 16 vCPUs (AMD EPYC), summing to 11 min.", "r²SCAN single point, 21 runs: from 15 s (48 atoms, 6 k-points, cell with vacuum) to 5.3 min (96 atoms, 30 k-points, cell with vacuum) on 16 vCPUs (AMD EPYC), summing to 27 min.", "r²SCAN single point, 8 runs: from 8 s (8 atoms, 72 k-points) to 50 s (48 atoms, 4 k-points, cell with vacuum) on 4 vCPUs (AMD EPYC), summing to 2.3 min.", "r²SCAN relaxation in a fixed cell, 4 runs (cell with vacuum): from 30 s (48 atoms, 4 k-points, 6 steps) to 75 s (80 atoms, 6 k-points, 7 steps) on 16 vCPUs (AMD EPYC), summing to 3.2 min.", "r²SCAN single point with band energies, 2 runs (80 atoms, cell with vacuum): 1.9 min (9 k-points, bands at 14 k-points) and 2.9 min (8 k-points, bands at 22 k-points) on 16 vCPUs (AMD EPYC).", "r²SCAN single point with band energies (8 atoms, 4×4×4 k-mesh, bands at 1 k-point): 5 s on 4 vCPUs (AMD EPYC).", "HSE06 single point with band energies (8 atoms, 4×4×4 k-mesh, bands at 2 k-points): 21 s on 16 vCPUs (AMD EPYC).", "HSE06 single point, 2 runs (48 atoms, cell with vacuum): 19 min (6 k-points) and 25 min (4 k-points) on 16 vCPUs (AMD EPYC).", "Together these used 24 vCPU-hours.", "These runs were for 7 cuts of its faces together."]}}